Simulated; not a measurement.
{"material": "amorphous Mg₀.₉Hf₀.₁O₁.₁ on Ge", "family": "amorphous insulators on silicon, germanium and other cubic channels", "design": {"channel": "Ge", "host": "Mg", "guest": "Hf", "share": 0.1, "nitrogen": 0}, "what": "one periodic stack of amorphous Mg₀.₉Hf₀.₁O₁.₁ and Ge(001), with two interfaces", "formula": "Hf7Mg66Ge88O96", "method": "A stack is periodic, with two abrupt interfaces on Ge(001), and has no native oxide, interlayer, hydrogen or fixed charge. The insulator has just enough extra anions to take the electrons of the faces' cut bonds. The insulator was melted and quenched between the faces by the learned potential PET-MAD, with every mass set to 25 u, under restraints that keep the channel whole, its back bonds free of anions, the anions apart and the film unpolarised. Then r²SCAN relaxed it for up to about eight steps at one k-point, with the channel's inner planes held, and lined up the two sides by the potentials at their atoms. The insulator's edges are medians over 6 cells of the glass alone, which PET-MAD quenched and r²SCAN relaxed. They are from PBE0 with 1/ε∞ of exact exchange, in one snapshot of PET-MAD's zero-point and 300 K vibrations. The channel's edges are HSE06's at r²SCAN's lattice, with the valence edge raised as spin–orbit coupling raises r²SCAN's. The code is our DFT code, but for the channel's lattice and spin–orbit shift and the glass's ε∞, which are VASP's.", "check_against_measurements": {"summary": "This method failed its check, against internal photoemission from one group on 12 channels and photoemission from seven groups on silicon. Between channels, a change in the insulator's conduction edge over the channel's valence edge was 0.68 eV off (root mean square), where 0.5 was allowed and predicting no change gives 0.70. A change of insulator was 0.69 eV off for electrons, against 0.64, and 0.87 for holes, against 0.92. Without silica, both were about twice as far off as predicting no change. Against internal photoemission, the conduction edges of insulators other than silica lay 0.5 eV too low on silicon, on average, and 0.5 eV too high on germanium. Barriers for holes were 0.7 eV too high on average, and Al₂O₃'s and HfO₂'s on silicon 0.9 to 2.3 eV too high. Nine of the alloy channels weren't compared, SiGe among them. The channel's gap, which the barrier for electrons subtracts, is unchecked, as are the density, the permittivity and the bonds.", "properties": {}}, "caveats": ["The potential feels no long-range field, and it sets where the ions near the interface end up, and so the interface's dipole. Melting eight pairs again in r²SCAN moved their mean barriers by up to 0.7 eV, and the standard errors leave that out.", "A stack has a gap if r²SCAN gives it over 0.3 eV at its one k-point. The others are averaged in, and the mean is unsound if they are the majority.", "By our own rule, a cell is partly crystallised if its cations' strongest Bragg peak is over half a perfect crystal's. Glassy ones have 0.15 to 0.4 of it, and some lie between.", "The hybrid's gaps of these glasses can miss those of real films by about 2 eV either way. Silica's is 9.9 eV against a measured 8.9 (Afanas'ev and Stesmans, 2000)."], "this_stack": {"electron_barrier_ev": 2.136, "hole_barrier_ev": 3.101, "r2scan_gap_at_one_k_point_ev": 0.929}, "mean_of_all_stacks": {"electron_barrier_ev": 2.441, "hole_barrier_ev": 2.795, "percent_with_a_gap": 90.0}, "partly_crystallised": false, "strongest_bragg_peak_of_the_cations": 0.185, "mean_atom_of_the_channel_faces": {"bonds_to_insulator_anions": 2.125, "bonds_to_insulator_cations": 0.25, "bonds_along_the_face": 0.0, "share_with_under_four_bonds": 0.0}, "largest_force_left_ev_angstrom": 0.058, "quench_ps": 15.0, "structure_from_learned_potential": {"lattice_angstrom": [[11.361, 0.0, 0.0], [0.0, 11.361, 0.0], [0.0, 0.0, 31.835]], "sites_fractional": [["Ge", 0.0025, 0.9978, 0.4423], ["Ge", 0.261, 0.2845, 0.4482], ["Ge", 0.99, 0.4871, 0.4509], ["Ge", 0.2918, 0.7855, 0.4534], ["Ge", 0.4993, 0.9935, 0.4389], ["Ge", 0.7836, 0.2719, 0.4436], ["Ge", 0.483, 0.4821, 0.4507], ["Ge", 0.7739, 0.7938, 0.4459], ["Ge", 0.1291, 0.3925, 0.401], ["Ge", 0.3726, 0.1363, 0.4034], ["Ge", 0.1384, 0.8722, 0.404], ["Ge", 0.3797, 0.63, 0.4064], ["Ge", 0.6306, 0.3818, 0.4042], ["Ge", 0.8827, 0.1274, 0.3987], ["Ge", 0.6321, 0.8785, 0.3967], ["Ge", 0.8773, 0.6317, 0.4079], ["Ge", 0.008, 0.2569, 0.3571], ["Ge", 0.2526, 0.0047, 0.3583], ["Ge", 0.0051, 0.749, 0.3599], ["Ge", 0.2568, 0.5108, 0.3575], ["Ge", 0.5046, 0.2549, 0.3588], ["Ge", 0.7547, 0.0065, 0.355], ["Ge", 0.5022, 0.7478, 0.3576], ["Ge", 0.7532, 0.5083, 0.3594], ["Ge", 0.125, 0.125, 0.3123], ["Ge", 0.375, 0.375, 0.3123], ["Ge", 0.125, 0.625, 0.3123], ["Ge", 0.375, 0.875, 0.3123], ["Ge", 0.625, 0.125, 0.3123], ["Ge", 0.875, 0.375, 0.3123], ["Ge", 0.625, 0.625, 0.3123], ["Ge", 0.875, 0.875, 0.3123], ["Ge", 0.0, 0.0, 0.2677], ["Ge", 0.25, 0.25, 0.2677], ["Ge", 0.0, 0.5, 0.2677], ["Ge", 0.25, 0.75, 0.2677], ["Ge", 0.5, 0.0, 0.2677], ["Ge", 0.75, 0.25, 0.2677], ["Ge", 0.5, 0.5, 0.2677], ["Ge", 0.75, 0.75, 0.2677], ["Ge", 0.125, 0.375, 0.223], ["Ge", 0.375, 0.125, 0.223], ["Ge", 0.125, 0.875, 0.223], ["Ge", 0.375, 0.625, 0.223], ["Ge", 0.625, 0.375, 0.223], ["Ge", 0.875, 0.125, 0.223], ["Ge", 0.625, 0.875, 0.223], ["Ge", 0.875, 0.625, 0.223], ["Ge", 0.0, 0.25, 0.1784], ["Ge", 0.25, 0.0, 0.1784], ["Ge", 0.0, 0.75, 0.1784], ["Ge", 0.25, 0.5, 0.1784], ["Ge", 0.5, 0.25, 0.1784], ["Ge", 0.75, 0.0, 0.1784], ["Ge", 0.5, 0.75, 0.1784], ["Ge", 0.75, 0.5, 0.1784], ["Ge", 0.125, 0.125, 0.1338], ["Ge", 0.375, 0.375, 0.1338], ["Ge", 0.125, 0.625, 0.1338], ["Ge", 0.375, 0.875, 0.1338], ["Ge", 0.625, 0.125, 0.1338], ["Ge", 0.875, 0.375, 0.1338], ["Ge", 0.625, 0.625, 0.1338], ["Ge", 0.875, 0.875, 0.1338], ["Ge", 0.9978, 0.0057, 0.0901], ["Ge", 0.2541, 0.2456, 0.088], ["Ge", 0.0036, 0.4955, 0.0892], ["Ge", 0.2548, 0.7503, 0.0859], ["Ge", 0.4997, 0.0025, 0.0882], ["Ge", 0.7461, 0.2543, 0.0864], ["Ge", 0.5023, 0.4997, 0.0855], ["Ge", 0.7528, 0.7462, 0.0916], ["Ge", 0.1257, 0.3731, 0.0435], ["Ge", 0.3577, 0.1017, 0.0412], ["Ge", 0.1218, 0.8819, 0.0455], ["Ge", 0.3829, 0.6299, 0.0376], ["Ge", 0.6252, 0.3767, 0.0366], ["Ge", 0.8826, 0.1354, 0.0433], ["Ge", 0.6322, 0.8711, 0.048], ["Ge", 0.8718, 0.6173, 0.0482], ["Ge", 0.0315, 0.2286, 0.9913], ["Ge", 0.1706, 0.0213, 0.9881], ["Ge", 0.9869, 0.7535, 0.0074], ["Ge", 0.2615, 0.4885, 0.995], ["Ge", 0.4631, 0.2578, 0.0012], ["Ge", 0.7878, 0.9677, 0.0074], ["Ge", 0.5422, 0.7349, 0.9974], ["Ge", 0.7496, 0.5242, 0.9928], ["Mg", 0.2326, 0.0107, 0.6929], ["Mg", 0.6424, 0.901, 0.9206], ["O", 0.7474, 0.8657, 0.6325], ["Mg", 0.7051, 0.0967, 0.5187], ["Mg", 0.5754, 0.8385, 0.6078], ["Mg", 0.4811, 0.7044, 0.7767], ["Mg", 0.8264, 0.4664, 0.6855], ["Mg", 0.7815, 0.6661, 0.7327], ["O", 0.6175, 0.6421, 0.7457], ["Hf", 0.8569, 0.7268, 0.6422], ["Mg", 0.0716, 0.3552, 0.7778], ["Mg", 0.7551, 0.9323, 0.6921], ["Mg", 0.799, 0.4107, 0.896], ["O", 0.7671, 0.9504, 0.8094], ["O", 0.2086, 0.4929, 0.9398], ["O", 0.5813, 0.6876, 0.8277], ["Mg", 0.9004, 0.275, 0.6081], ["O", 0.5295, 0.5514, 0.4967], ["Mg", 0.3017, 0.8513, 0.8437], ["O", 0.9781, 0.7315, 0.5333], ["O", 0.5106, 0.8237, 0.9527], ["O", 0.9229, 0.1086, 0.8707], ["Mg", 0.7199, 0.7977, 0.8329], ["Mg", 0.2381, 0.0509, 0.8913], ["Mg", 0.0358, 0.2532, 0.8769], ["O", 0.5922, 0.1289, 0.5643], ["Mg", 0.209, 0.6024, 0.8035], ["O", 0.3873, 0.9644, 0.8808], ["Mg", 0.4846, 0.5244, 0.5567], ["Mg", 0.6546, 0.5633, 0.6135], ["O", 0.5778, 0.4138, 0.7895], ["O", 0.3809, 0.3983, 0.7062], ["Mg", 0.3281, 0.7218, 0.6567], ["Mg", 0.0186, 0.502, 0.9273], ["O", 0.0647, 0.0623, 0.485], ["Mg", 0.5066, 0.9272, 0.6857], ["Mg", 0.9768, 0.0468, 0.5785], ["Mg", 0.8807, 0.7399, 0.9196], ["Mg", 0.9162, 0.0124, 0.9258], ["O", 0.0103, 0.8031, 0.6353], ["O", 0.5057, 0.2074, 0.951], ["O", 0.3366, 0.4529, 0.5744], ["Mg", 0.7148, 0.0507, 0.6047], ["O", 0.7514, 0.5298, 0.8535], ["O", 0.5615, 0.2016, 0.7368], ["O", 0.5059, 0.5256, 0.6433], ["Mg", 0.6628, 0.6478, 0.521], ["O", 0.4884, 0.5083, 0.8924], ["Mg", 0.4871, 0.0869, 0.8621], ["Mg", 0.5458, 0.6459, 0.6897], ["Mg", 0.6801, 0.0526, 0.7678], ["Mg", 0.2671, 0.7943, 0.7438], ["O", 0.8683, 0.8092, 0.7129], ["O", 0.215, 0.2204, 0.8889], ["Mg", 0.0236, 0.3155, 0.522], ["Mg", 0.0072, 0.962, 0.8467], ["O", 0.0965, 0.2272, 0.816], ["O", 0.7188, 0.7924, 0.4975], ["O", 0.2856, 0.9698, 0.7549], ["Mg", 0.6735, 0.5591, 0.7967], ["Mg", 0.3182, 0.5634, 0.8931], ["Mg", 0.0157, 0.5532, 0.7415], ["O", 0.0202, 0.0683, 0.9697], ["O", 0.3854, 0.6746, 0.7206], ["Mg", 0.3884, 0.7813, 0.5543], ["Mg", 0.0629, 0.7499, 0.6922], ["O", 0.3971, 0.9001, 0.4672], ["O", 0.8373, 0.5135, 0.9465], ["O", 0.0003, 0.6423, 0.8831], ["O", 0.0327, 0.6863, 0.9602], ["O", 0.3807, 0.3726, 0.4734], ["O", 0.2463, 0.0437, 0.6298], ["Mg", 0.7584, 0.0847, 0.8497], ["Mg", 0.7453, 0.3956, 0.5281], ["Mg", 0.781, 0.3426, 0.7618], ["Mg", 0.1421, 0.1808, 0.6224], ["O", 0.9436, 0.3454, 0.6638], ["Mg", 0.5807, 0.2468, 0.8058], ["O", 0.5251, 0.0749, 0.803], ["Mg", 0.889, 0.8744, 0.7723], ["O", 0.64, 0.6286, 0.9731], ["Mg", 0.3186, 0.3133, 0.5372], ["Hf", 0.3719, 0.4104, 0.6419], ["Mg", 0.3617, 0.8555, 0.9267], ["O", 0.7299, 0.2497, 0.4945], ["O", 0.1112, 0.9501, 0.5633], ["Mg", 0.6091, 0.2764, 0.5957], ["O", 0.3054, 0.2141, 0.7715], ["O", 0.9625, 0.5945, 0.6832], ["O", 0.8851, 0.9022, 0.4627], ["O", 0.2925, 0.4737, 0.8356], ["O", 0.6148, 0.9369, 0.7296], ["Mg", 0.542, 0.3778, 0.7289], ["O", 0.9168, 0.347, 0.4609], ["O", 0.5465, 0.6887, 0.5682], ["Mg", 0.9318, 0.1591, 0.7987], ["O", 0.634, 0.0445, 0.8875], ["O", 0.268, 0.7481, 0.5064], ["Mg", 0.1101, 0.7669, 0.9105], ["O", 0.0498, 0.4936, 0.5019], ["O", 0.2222, 0.9483, 0.9431], ["Mg", 0.2228, 0.3044, 0.9404], ["O", 0.3619, 0.3684, 0.9773], ["Mg", 0.8654, 0.8597, 0.5253], ["O", 0.0633, 0.2002, 0.5666], ["O", 0.1919, 0.2648, 0.4978], ["Mg", 0.1328, 0.7929, 0.5421], ["O", 0.6884, 0.2954, 0.9058], ["O", 0.8913, 0.3763, 0.5585], ["O", 0.2529, 0.7445, 0.5918], ["O", 0.5732, 0.0493, 0.4824], ["Mg", 0.1617, 0.8852, 0.6194], ["Mg", 0.6751, 0.199, 0.6853], ["O", 0.0333, 0.3135, 0.9441], ["O", 0.9561, 0.4111, 0.872], ["O", 0.3205, 0.7365, 0.8004], ["O", 0.4887, 0.7826, 0.6554], ["O", 0.8376, 0.5125, 0.7608], ["O", 0.4585, 0.2699, 0.8529], ["O", 0.2108, 0.3203, 0.6478], ["O", 0.859, 0.72, 0.8031], ["Mg", 0.1722, 0.0968, 0.5323], ["O", 0.9979, 0.0015, 0.7852], ["O", 0.213, 0.8404, 0.6815], ["Mg", 0.0823, 0.4595, 0.6555], ["O", 0.274, 0.7344, 0.8941], ["Mg", 0.2146, 0.5756, 0.5925], ["O", 0.8733, 0.8466, 0.983], ["O", 0.2509, 0.5576, 0.6535], ["O", 0.1376, 0.4266, 0.7262], ["Mg", 0.2736, 0.2848, 0.8342], ["O", 0.8052, 0.0934, 0.7088], ["O", 0.6252, 0.432, 0.5711], ["O", 0.8214, 0.0095, 0.5544], ["O", 0.5747, 0.0185, 0.6398], ["Mg", 0.6606, 0.153, 0.934], ["O", 0.7512, 0.2003, 0.8019], ["Mg", 0.4624, 0.4474, 0.8345], ["Hf", 0.9561, 0.1863, 0.6954], ["O", 0.1245, 0.144, 0.7091], ["O", 0.7512, 0.0179, 0.9554], ["O", 0.1431, 0.6714, 0.7422], ["O", 0.1937, 0.1812, 0.9857], ["O", 0.7039, 0.3612, 0.706], ["Hf", 0.921, 0.5686, 0.8349], ["O", 0.3396, 0.1461, 0.554], ["O", 0.7966, 0.5474, 0.5083], ["Hf", 0.9351, 0.5649, 0.5506], ["O", 0.4592, 0.2581, 0.6264], ["Hf", 0.418, 0.0835, 0.6163], ["O", 0.7428, 0.2134, 0.6266], ["Mg", 0.1627, 0.0663, 0.7872], ["Mg", 0.6212, 0.6259, 0.8848], ["Mg", 0.2363, 0.2873, 0.7121], ["O", 0.7244, 0.7699, 0.8951], ["Mg", 0.5235, 0.34, 0.9082], ["O", 0.9371, 0.2738, 0.7521], ["Hf", 0.4208, 0.0952, 0.7526], ["O", 0.8074, 0.6356, 0.591], ["O", 0.058, 0.5172, 0.8006], ["Mg", 0.4687, 0.0494, 0.5309], ["O", 0.7288, 0.613, 0.67], ["O", 0.9775, 0.8748, 0.8985], ["Mg", 0.2689, 0.5444, 0.7158], ["O", 0.448, 0.9316, 0.5752], ["O", 0.1762, 0.9713, 0.8423], ["O", 0.9772, 0.1188, 0.636], ["O", 0.0558, 0.5256, 0.5955], ["O", 0.3985, 0.0647, 0.6888]]}, "structure_after_r2scan": {"lattice_angstrom": [[11.361, 0.0, 0.0], [0.0, 11.361, 0.0], [0.0, 0.0, 31.835]], "sites_fractional": [["Ge", 0.9929, 0.9921, 0.4432], ["Ge", 0.2549, 0.2763, 0.4472], ["Ge", 0.9838, 0.4772, 0.4517], ["Ge", 0.2852, 0.7784, 0.4504], ["Ge", 0.4936, 0.9865, 0.4382], ["Ge", 0.7757, 0.2644, 0.443], ["Ge", 0.4753, 0.4738, 0.4503], ["Ge", 0.7676, 0.7869, 0.4452], ["Ge", 0.1239, 0.3877, 0.4013], ["Ge", 0.369, 0.1306, 0.4034], ["Ge", 0.1319, 0.8716, 0.4039], ["Ge", 0.376, 0.6232, 0.4053], ["Ge", 0.6262, 0.3776, 0.4042], ["Ge", 0.877, 0.1215, 0.3989], ["Ge", 0.6285, 0.8746, 0.3961], ["Ge", 0.8735, 0.6254, 0.4088], ["Ge", 0.0034, 0.2528, 0.357], ["Ge", 0.2495, 0.0013, 0.3576], ["Ge", 0.0013, 0.7456, 0.3597], ["Ge", 0.2521, 0.5056, 0.3567], ["Ge", 0.5007, 0.2512, 0.3583], ["Ge", 0.7514, 0.0026, 0.3542], ["Ge", 0.4991, 0.744, 0.3567], ["Ge", 0.7503, 0.5047, 0.359], ["Ge", 0.125, 0.125, 0.3123], ["Ge", 0.375, 0.375, 0.3123], ["Ge", 0.125, 0.625, 0.3123], ["Ge", 0.375, 0.875, 0.3123], ["Ge", 0.625, 0.125, 0.3123], ["Ge", 0.875, 0.375, 0.3123], ["Ge", 0.625, 0.625, 0.3123], ["Ge", 0.875, 0.875, 0.3123], ["Ge", 0.0, 0.0, 0.2677], ["Ge", 0.25, 0.25, 0.2677], ["Ge", 0.0, 0.5, 0.2677], ["Ge", 0.25, 0.75, 0.2677], ["Ge", 0.5, 0.0, 0.2677], ["Ge", 0.75, 0.25, 0.2677], ["Ge", 0.5, 0.5, 0.2677], ["Ge", 0.75, 0.75, 0.2677], ["Ge", 0.125, 0.375, 0.223], ["Ge", 0.375, 0.125, 0.223], ["Ge", 0.125, 0.875, 0.223], ["Ge", 0.375, 0.625, 0.223], ["Ge", 0.625, 0.375, 0.223], ["Ge", 0.875, 0.125, 0.223], ["Ge", 0.625, 0.875, 0.223], ["Ge", 0.875, 0.625, 0.223], ["Ge", 0.0, 0.25, 0.1784], ["Ge", 0.25, 0.0, 0.1784], ["Ge", 0.0, 0.75, 0.1784], ["Ge", 0.25, 0.5, 0.1784], ["Ge", 0.5, 0.25, 0.1784], ["Ge", 0.75, 0.0, 0.1784], ["Ge", 0.5, 0.75, 0.1784], ["Ge", 0.75, 0.5, 0.1784], ["Ge", 0.125, 0.125, 0.1338], ["Ge", 0.375, 0.375, 0.1338], ["Ge", 0.125, 0.625, 0.1338], ["Ge", 0.375, 0.875, 0.1338], ["Ge", 0.625, 0.125, 0.1338], ["Ge", 0.875, 0.375, 0.1338], ["Ge", 0.625, 0.625, 0.1338], ["Ge", 0.875, 0.875, 0.1338], ["Ge", 0.9976, 0.0039, 0.0902], ["Ge", 0.2521, 0.2462, 0.0882], ["Ge", 0.0027, 0.4949, 0.0897], ["Ge", 0.2533, 0.7498, 0.086], ["Ge", 0.4975, 0.004, 0.0889], ["Ge", 0.7447, 0.2538, 0.0867], ["Ge", 0.5008, 0.4982, 0.0855], ["Ge", 0.7507, 0.7469, 0.0916], ["Ge", 0.1168, 0.3661, 0.0434], ["Ge", 0.3477, 0.095, 0.0427], ["Ge", 0.1159, 0.876, 0.045], ["Ge", 0.3749, 0.6232, 0.0372], ["Ge", 0.6173, 0.3693, 0.0362], ["Ge", 0.8756, 0.1278, 0.0436], ["Ge", 0.6242, 0.8689, 0.0481], ["Ge", 0.8664, 0.6124, 0.0488], ["Ge", 0.0206, 0.2185, 0.9921], ["Ge", 0.1537, 0.0089, 0.9864], ["Ge", 0.9783, 0.7466, 0.0073], ["Ge", 0.2537, 0.4749, 0.9953], ["Ge", 0.4532, 0.2453, 0.0025], ["Ge", 0.7795, 0.9614, 0.0073], ["Ge", 0.533, 0.7304, 0.9988], ["Ge", 0.7415, 0.5193, 0.9947], ["Mg", 0.2159, 0.9892, 0.6908], ["Mg", 0.6291, 0.8896, 0.9205], ["O", 0.737, 0.8564, 0.6295], ["Mg", 0.698, 0.084, 0.5184], ["Mg", 0.5674, 0.8248, 0.6063], ["Mg", 0.4697, 0.6872, 0.7757], ["Mg", 0.8126, 0.4464, 0.6807], ["Mg", 0.7704, 0.6428, 0.734], ["O", 0.6075, 0.6222, 0.7468], ["Hf", 0.8453, 0.7211, 0.6468], ["Mg", 0.0553, 0.3369, 0.7763], ["Mg", 0.7062, 0.9186, 0.6895], ["Mg", 0.7842, 0.4019, 0.8975], ["O", 0.7481, 0.9346, 0.8061], ["O", 0.1976, 0.4798, 0.9409], ["O", 0.5668, 0.6743, 0.8274], ["Mg", 0.8881, 0.2552, 0.607], ["O", 0.5166, 0.5399, 0.4973], ["Mg", 0.2892, 0.8353, 0.8416], ["O", 0.9672, 0.7141, 0.5335], ["O", 0.4977, 0.8132, 0.953], ["O", 0.907, 0.0923, 0.8684], ["Mg", 0.7073, 0.7822, 0.8312], ["Mg", 0.2226, 0.0339, 0.8892], ["Mg", 0.0209, 0.2389, 0.8757], ["O", 0.5849, 0.1113, 0.5647], ["Mg", 0.1983, 0.5843, 0.8022], ["O", 0.3732, 0.9482, 0.8798], ["Mg", 0.4718, 0.5111, 0.5576], ["Mg", 0.6408, 0.556, 0.6127], ["O", 0.5578, 0.3992, 0.7905], ["O", 0.3691, 0.3801, 0.7049], ["Mg", 0.3379, 0.6898, 0.6535], ["Mg", 0.0049, 0.4884, 0.9265], ["O", 0.0441, 0.061, 0.4871], ["Mg", 0.4684, 0.9066, 0.6838], ["Mg", 0.9683, 0.0292, 0.5767], ["Mg", 0.867, 0.7254, 0.9175], ["Mg", 0.9034, 0.0004, 0.9242], ["O", 0.0061, 0.7791, 0.6363], ["O", 0.491, 0.19, 0.9525], ["O", 0.3232, 0.4355, 0.5745], ["Mg", 0.7066, 0.0334, 0.6052], ["O", 0.7368, 0.5194, 0.8549], ["O", 0.5449, 0.1892, 0.737], ["O", 0.4801, 0.5213, 0.6404], ["Mg", 0.6499, 0.6371, 0.5195], ["O", 0.4731, 0.4963, 0.8934], ["Mg", 0.4725, 0.073, 0.8626], ["Mg", 0.5422, 0.6263, 0.6903], ["Mg", 0.6643, 0.042, 0.7659], ["Mg", 0.2587, 0.7722, 0.7407], ["O", 0.8193, 0.7965, 0.7109], ["O", 0.1991, 0.2036, 0.889], ["Mg", 0.0117, 0.2994, 0.5213], ["Mg", 0.9927, 0.9439, 0.8441], ["O", 0.0806, 0.212, 0.8155], ["O", 0.7101, 0.7806, 0.4964], ["O", 0.2729, 0.9468, 0.7515], ["Mg", 0.6572, 0.5401, 0.7981], ["Mg", 0.3029, 0.5498, 0.8926], ["Mg", 0.0074, 0.5373, 0.741], ["O", 0.006, 0.0577, 0.9686], ["O", 0.3806, 0.6513, 0.7194], ["Mg", 0.3789, 0.7667, 0.5518], ["Mg", 0.0951, 0.6867, 0.6781], ["O", 0.3901, 0.8913, 0.4649], ["O", 0.8264, 0.5058, 0.9479], ["O", 0.9851, 0.6271, 0.8824], ["O", 0.0214, 0.6798, 0.9599], ["O", 0.3743, 0.3627, 0.4722], ["O", 0.2318, 0.0258, 0.6274], ["Mg", 0.7412, 0.0653, 0.8473], ["Mg", 0.7315, 0.3825, 0.5281], ["Mg", 0.7684, 0.3256, 0.7614], ["Mg", 0.1268, 0.1625, 0.6231], ["O", 0.931, 0.3216, 0.6634], ["Mg", 0.5621, 0.2318, 0.8054], ["O", 0.5108, 0.0626, 0.8039], ["Mg", 0.8694, 0.8623, 0.7677], ["O", 0.6343, 0.6262, 0.9762], ["Mg", 0.309, 0.2987, 0.5365], ["Hf", 0.3599, 0.3903, 0.6409], ["Mg", 0.3478, 0.841, 0.926], ["O", 0.7211, 0.2375, 0.4937], ["O", 0.102, 0.9307, 0.5608], ["Mg", 0.6001, 0.2602, 0.5949], ["O", 0.2906, 0.1873, 0.7712], ["O", 0.9475, 0.575, 0.6846], ["O", 0.8797, 0.8911, 0.4631], ["O", 0.2776, 0.4572, 0.836], ["O", 0.563, 0.937, 0.7312], ["Mg", 0.5276, 0.3634, 0.7301], ["O", 0.9098, 0.337, 0.4599], ["O", 0.5367, 0.6761, 0.5674], ["Mg", 0.9177, 0.1426, 0.7987], ["O", 0.621, 0.0338, 0.8878], ["O", 0.2596, 0.7384, 0.503], ["Mg", 0.0952, 0.7521, 0.9086], ["O", 0.0394, 0.4801, 0.5033], ["O", 0.2091, 0.9364, 0.9422], ["Mg", 0.2091, 0.2891, 0.9405], ["O", 0.3521, 0.355, 0.9777], ["Mg", 0.8559, 0.8438, 0.5257], ["O", 0.0543, 0.1847, 0.5666], ["O", 0.1855, 0.2512, 0.4964], ["Mg", 0.1235, 0.7736, 0.539], ["O", 0.6723, 0.2919, 0.9113], ["O", 0.8773, 0.3587, 0.5582], ["O", 0.2444, 0.7212, 0.5881], ["O", 0.5655, 0.0357, 0.4831], ["Mg", 0.1579, 0.8639, 0.6166], ["Mg", 0.655, 0.1862, 0.6848], ["O", 0.0215, 0.3022, 0.9449], ["O", 0.9405, 0.3962, 0.8723], ["O", 0.3084, 0.7184, 0.7989], ["O", 0.493, 0.7631, 0.6553], ["O", 0.8246, 0.4935, 0.7673], ["O", 0.444, 0.2558, 0.8547], ["O", 0.2011, 0.3014, 0.6473], ["O", 0.85, 0.7078, 0.8016], ["Mg", 0.1634, 0.0825, 0.5321], ["O", 0.9817, 0.986, 0.7829], ["O", 0.2238, 0.8151, 0.6763], ["Mg", 0.071, 0.4305, 0.656], ["O", 0.2598, 0.7202, 0.8935], ["Mg", 0.1985, 0.555, 0.5914], ["O", 0.864, 0.8407, 0.9846], ["O", 0.2246, 0.5477, 0.6545], ["O", 0.1258, 0.4038, 0.7253], ["Mg", 0.2578, 0.2657, 0.8329], ["O", 0.7784, 0.0721, 0.7093], ["O", 0.6121, 0.4178, 0.5719], ["O", 0.8121, 0.9951, 0.5537], ["O", 0.5615, 0.0015, 0.6419], ["Mg", 0.6477, 0.1423, 0.934], ["O", 0.7348, 0.1864, 0.8017], ["Mg", 0.4462, 0.4297, 0.8362], ["Hf", 0.9356, 0.1609, 0.6944], ["O", 0.1058, 0.1216, 0.7071], ["O", 0.7408, 0.0083, 0.9553], ["O", 0.1406, 0.6456, 0.7387], ["O", 0.181, 0.1676, 0.987], ["O", 0.6901, 0.3483, 0.7061], ["Hf", 0.9058, 0.5515, 0.8329], ["O", 0.3315, 0.1329, 0.5538], ["O", 0.7829, 0.5347, 0.5099], ["Hf", 0.9196, 0.5504, 0.5529], ["O", 0.4516, 0.2442, 0.6265], ["Hf", 0.4049, 0.0698, 0.6165], ["O", 0.7304, 0.1981, 0.6275], ["Mg", 0.1502, 0.0491, 0.784], ["Mg", 0.6052, 0.6143, 0.8841], ["Mg", 0.2261, 0.2623, 0.7124], ["O", 0.71, 0.7592, 0.8944], ["Mg", 0.5067, 0.3282, 0.9103], ["O", 0.9215, 0.2526, 0.7504], ["Hf", 0.4138, 0.0684, 0.751], ["O", 0.8, 0.6233, 0.5942], ["O", 0.0468, 0.5007, 0.7999], ["Mg", 0.4608, 0.0351, 0.5312], ["O", 0.7149, 0.5932, 0.6698], ["O", 0.9637, 0.8619, 0.8972], ["Mg", 0.2614, 0.5212, 0.7159], ["O", 0.4355, 0.9162, 0.5755], ["O", 0.1619, 0.9542, 0.84], ["O", 0.9606, 0.0971, 0.6347], ["O", 0.0412, 0.5027, 0.5966], ["O", 0.3773, 0.0575, 0.686]]}, "definitions": "The barrier for holes is the channel's valence edge less the insulator's, and that for electrons is the insulator's conduction edge less the channel's. By our own rule, the glass's valence edge passes over one filled level for every 20 anions, which in oxides usually puts it 0.2 to 0.7 eV under the highest, and with nitrogen can put it further. Its conduction edge passes over up to as many empty levels that are spread over fewer than ten atoms.", "run_times": ["r²SCAN and HSE06 on the channel's crystal in our DFT code (8 atoms): 44 s on 16 vCPUs (Intel Xeon).", "melt, quench and vibrations of the glass with PET-MAD, 6 runs (126 atoms): 3,063 to 3,180 s each on 4 vCPUs (AMD EPYC).", "r²SCAN relaxation of the glass in our DFT code, 6 runs (126 atoms): 109 to 370 s each on 16 vCPUs (AMD EPYC, Intel Xeon).", "levels of the glass in our DFT code, once with HSE06 and twice with dielectric-dependent PBE0, 6 runs (126 atoms): 371 to 721 s each on 16 vCPUs (AMD EPYC).", "melt and quench of the insulator on the channel with PET-MAD, 10 runs (257 atoms): 1,273 to 5,210 s each on 16 vCPUs (AMD EPYC).", "r²SCAN relaxation of the stack in our DFT code, 10 runs (257 atoms): 260 to 1,007 s each on 16 vCPUs (AMD EPYC, Intel Xeon)."]}